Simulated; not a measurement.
{"formula": "C10H16CuIN4S2", "space_group": "C2/c", "property": "refractive index and optical absorption", "method": {"name": "r²SCAN+rVV10 by independent particles, moved to HSE06's gap, without excitons, local fields, phonons or spin–orbit coupling", "program": "dft", "known_error": "In our tests on three crystals of molecules or rare-gas atoms the refractive index was 6 to 9% too high, partly because their relaxed cells are denser than the measured ones."}, "notes": ["Local fields, which are strong in a molecule or a molecular ion, would lower the index most along its bonds, and can halve the birefringence. If p, d or f levels of I form a band edge, spin–orbit coupling mixes them, which can shrink the spread between polarisations.", "The onsets rest on HSE06's gap, which is too narrow in such crystals, and leave out excitons, which lower a real edge and so take back much of that error, or reverse it. In our two tests, that gap lay 0.3 and 0.4 eV above the measured edge of absorption.", "The remaining notes are on the crystal's structure and ground state.", "r²SCAN binds monovalent Cu in halides too weakly against divalent Cu and the metal, by 0.3 to 0.5 eV for each Cu atom in our tests against measurement. So it makes the real CuCl, CuBr and CuI unstable, and halides with less Cu too stable.", "r²SCAN+rVV10 puts Cu's and Ag's filled d levels too high, so such a compound's gap is typically 0.6 to 1.1 eV too narrow, and can close."], "values": {"refractive_index_at_long_wavelengths": 1.81, "electronic_permittivity": 3.28, "refractive_index_at_589_nm": 1.86, "refractive_index_at_589_nm_by_polarisation": {"at 59° from c": 1.69, "at 29° from a": 1.85, "along b": 2.03}, "birefringence_at_long_wavelengths": 0.286, "birefringence_at_589_nm": 0.332, "abbe_number": 21, "onset_of_direct_absorption_at_1_per_μm_eV": 4.22, "onset_above_band_gap_eV": 0.12, "onset_of_direct_absorption_at_10_per_μm_eV": 4.28, "direct_absorption_at_589_nm_per_μm": 0, "efficiency_of_an_ideal_solar_cell_0.5_μm_thick_by_direct_absorption_percent": 0.0}, "structure": {"cell": {"a": 14.984, "b": 10.61, "c": 10.969, "beta": 120.12}, "sites": [["N", "8f", 0.1164, 0.221, 0.3983], ["N", "8f", 0.1657, 0.2292, 0.2432], ["H", "8f", 0.0231, 0.1043, 0.4409], ["H", "8f", 0.0604, 0.2501, 0.535], ["H", "8f", 0.0995, 0.4205, 0.4166], ["H", "8f", 0.1503, 0.124, 0.5828], ["H", "8f", 0.1637, 0.4306, 0.2206], ["H", "8f", 0.1609, 0.1052, 0.0927], ["H", "8f", 0.1782, 0.2664, 0.0667], ["H", "8f", 0.2172, 0.322, 0.8], ["Cu", "4e", 0, 0.9105, 0.25], ["C", "8f", 0.0858, 0.1721, 0.4952], ["C", "8f", 0.1202, 0.3463, 0.3686], ["C", "8f", 0.1449, 0.1483, 0.3216], ["C", "8f", 0.1507, 0.3516, 0.2715], ["C", "8f", 0.1993, 0.1923, 0.1452], ["S", "8f", 0.1553, 0.0122, 0.8257], ["I", "4e", 0, 0.6697, 0.25]], "relaxed_in": "r²SCAN+rVV10", "starting_structure": "a measured one from the Crystallography Open Database"}, "ground_state": {"method": "r²SCAN+rVV10", "program": "dft", "energy_above_hull_meV_per_atom": 179, "magnetic_order": "none"}, "notes_on_the_results": {"notes": ["Every transition is moved up by 0.98 eV, which makes the least direct gap 4.22 eV, as in HSE06. The band gap in HSE06 is 4.09 eV, and without phonons nothing is absorbed between the two.", "The transition across r²SCAN+rVV10's least direct gap, at Γ, is allowed: its Kane energy 2|p|²/m is 1.04 eV, as a mean over polarisations. That is summed over the 3 transitions within about 0.03 eV of the lowest.", "Some polarisation reaches 1 per μm at 4.22 eV, and at 4.31 eV all of them do, a spread of 0.10 eV. The first polarisation lies nearly perpendicular to the bc plane and the last along c, 87° apart.", "Up to 11 eV, the mean ε₂, smoothed by 0.1 eV, has 6 peaks, of which the lowest in energy and the most prominent are 3.7 at 4.5 eV, 1.8 at 5.6 eV, 3.2 at 6.1 eV and 3.2 at 7.6 eV."]}, "run_times": {"this_property": ["HSE06 single point with band energies (68 atoms, 9 k-points, bands at 5 k-points): 46 s on 16 vCPUs (Intel Xeon).", "r²SCAN+rVV10 single point with independent-particle optics (68 atoms, 3×3×3 k-mesh, 299 bands, k·p interpolation between the k-points): 92 s on 16 vCPUs (Intel Xeon).", "r²SCAN+rVV10 single point with independent-particle optics (68 atoms, 3×3×3 k-mesh, 1 k-point for the optics, 98 empty bands): 54 s on 16 vCPUs (Intel Xeon).", "Together these used 51 vCPU-minutes."]}}